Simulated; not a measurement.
{"formula": "Li(H2SeO3)(HSeO3)", "space_group": "Pc", "property": "the gap in a hybrid that is tuned to an exact condition in this crystal", "method": {"name": "an optimally tuned hybrid, starting from the crystal as relaxed in r²SCAN", "program": "Our DFT code; Quantum ESPRESSO 7.5 and the patched development version 8.0dev_s227 for the tuning; Wannier90 4.0.3", "run_in": "an optimally tuned hybrid with spin–orbit coupling", "in_general": "It is a PBE-based variant of Wing et al.'s hybrid (arXiv:2012.03278). Exact exchange has a share 1/ε∞ at long range. At short range it is tuned until removing an electron from a valence Wannier function costs its level's depth. Elements beyond Ni bring spin–orbit coupling. On 16 simple solids' measured cells, ours missed measured gaps by 0.13 eV on average, 0.4 at worst, allowing for omitted zero-point motion. Quantum ESPRESSO gives the energies, Wannier90 the function, pydefect the images' term and our DFT code the bands. Our own scripts find the share and the function's level and spread, and take spin–orbit coupling and off-mesh edges from a simpler hybrid.", "caveats": ["With r²SCAN's permittivity in place of a hybrid's, this version's gaps lay 0.1 eV under the published method's on average in 16 solids, and 0.3 eV under at most."]}, "notes": ["The crystal as relaxed in r²SCAN was calculated, with no atom moved, in a hybrid based on PBE whose share of exact exchange changes smoothly with the distance between electrons, from one value to another, and is half-way at 1.3 Å. That distance, set by a range parameter of 0.2 per bohr, is held fixed. Quantum ESPRESSO and Wannier90 tuned the share, and our DFT code gave the bands.", "This is the gap of a rigid lattice. Zero-point motion narrows MgO's by 0.5 eV and LiF's by 1.2 (Miglio et al., arXiv:2011.12765; Engel et al., arXiv:2205.04265)."], "values": {"band_gap_by_the_optimally_tuned_hybrid_in_eV": 7.25, "excess_of_the_least_direct_gap_over_the_band_gap_by_the_optimally_tuned_hybrid_in_eV": 0.09, "tuned_share_of_exact_exchange_at_short_range_in_%": 30.1, "spread_of_the_Wannier_function_that_it's_tuned_on_in_Å²": 3.45}, "structure": {"cell": {"a": 5.46, "b": 7.935, "c": 7.137, "beta": 122.91}, "sites": [["Li", "2a", 0, 0.2395, 0], ["H", "2a", 0.0072, 0.392, 0.6063], ["H", "2a", 0.4996, 0.2269, 0.5605], ["H", "2a", 0.9039, 0.1485, 0.3317], ["Se", "2a", 0.33, 0.1008, 0.7752], ["Se", "2a", 0.6149, 0.3935, 0.2282], ["O", "2a", 0.0764, 0.0247, 0.5226], ["O", "2a", 0.171, 0.2724, 0.8038], ["O", "2a", 0.4164, 0.2904, 0.3009], ["O", "2a", 0.5792, 0.2045, 0.7204], ["O", "2a", 0.8094, 0.2291, 0.1973], ["O", "2a", 0.9015, 0.4801, 0.4811]], "relaxed_in": "r²SCAN", "starting_structure": "a measured one, of the deuterated compound, from the Crystallography Open Database"}, "notes_on_the_results": {"notes": ["At long range the share is 33.6%, the inverse of the electronic permittivity, which by perturbation theory in r²SCAN is 2.97, the mean of the principal values 2.88, 2.97 and 3.07.", "The share at short range was tuned on a Wannier function of the topmost isolated valence bands (9 per formula unit), the one whose mean level was highest in a first trial. Its centre is 0.43 Å from O, and its spread is 3.45 Å².", "In exact theory, taking an electron out of the highest filled level costs just that level's depth. A solid's bands are too spread out to show whether a hybrid obeys this, so it is asked of the function. In a cell of 72 atoms, with 0.75 eV added for the hole's periodic images, taking the electron out cost 0.06 eV more than the depth at a share of 28%, and 0.08 eV less than the depth at a share of 33%. A straight line through those gives the tuned share, 30.1%. An error of a tenth in the images' term would move that by 2.7 points.", "Band gap in the tuned hybrid, with spin–orbit coupling: 7.25 eV, indirect, from the zone-boundary point k = (0.5, 0, 0) to the zone-boundary point k = (0.5, 0.5, 0). The least direct gap is 7.34 eV, at the zone-boundary point k = (0.5, 0, 0). Without the coupling the band gap is 7.26 eV. Here k is in the reciprocal axes of the conventional cell."]}, "run_times": {"this_calculation": ["Our DFT code, r²SCAN DFPT permittivity and Born charges with their ground state (24 atoms, 40 k-points, further k-points of its own for the field's response): 16 s on 16 vCPUs (AMD EPYC).", "pydefect, image-charge correction: 2 s on 4 vCPUs (Intel Xeon).", "Our DFT code, PBE-based global hybrid single point with band energies (24 atoms, 24 k-points, bands at 5 k-points): 68 s on 16 vCPUs (AMD EPYC).", "Our DFT code, range-separated hybrid single point (24 atoms, 24 k-points): 54 s on 16 vCPUs (AMD EPYC).", "Our DFT code, r²SCAN+SOC single point with band energies (24 atoms, 24 k-points, with a search for the band edges over many further k-points): 35 s on 16 vCPUs (Intel Xeon).", "Our DFT code, PBE-based global hybrid+SOC single point with band energies (24 atoms, 24 k-points, bands at 3 k-points): 6.7 min on 32 vCPUs (AMD EPYC)."]}}